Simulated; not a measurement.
{"formula": "Ag3PO4", "space_group": "P-43n", "property": "relaxed structure and ground state", "method": {"name": "optB86b-vdW", "program": "VASP 6.6.1", "in_general": "The crystal is relaxed with density functional theory in VASP, a plane-wave PAW code, using optB86b-vdW, a nonlocal van der Waals functional, with spin. DFT starts from a learned potential's guess (PET-MAD or PET-OMat) where that lies near the starting structure, and from the starting structure too where the guess goes far. A few collinear magnetic orders are tried wherever a moment survives, and the relaxation keeps the starting symmetry unless such an order lowers it. All this is at 0 K, for perfectly ordered crystals, without zero-point energy, spin–orbit coupling or a Hubbard U. VASP gives the energies, forces and stresses, and our own optimiser moves the atoms and the cell, with the stress corrected for the finite cutoff."}, "values": {"volume_Å3_per_atom": 13.69, "density_g_per_cm3": 6.35, "formation_energy_eV_per_atom": -1.123, "band_gap_eV": 0.16, "least_direct_gap_eV": 0.28, "magnetic_order": "none"}, "structure": {"cell": {"a": 6.028}, "sites": [["Ag", "6c", 0.25, 0.5, 0], ["P", "2a", 0, 0, 0], ["O", "8e", 0.1499, 0.1499, 0.1499]], "relaxed_in": "optB86b-vdW", "starting_structure": "a measured one from the Crystallography Open Database", "before_relaxation": {"space_group": "P-43n", "cell": {"a": 6.026}, "sites": [["Ag", "6c", 0.25, 0.5, 0], ["P", "2a", 0, 0, 0], ["O", "8e", 0.1486, 0.1486, 0.1486]]}}, "measured": ["Measured at an unlisted temperature: a = 6.026 Å (Masse et al., Zeitschrift für Kristallographie 144, 76, 1976; COD 1007043). The relaxed volume is 0.1% larger. In the measured cell, the relaxed fractional coordinates put every atom within 0.02 Å of its measured place."], "notes_on_the_results": {"notes": ["Relaxed Ag₃PO₄: space group P-43n, 16 atoms in the primitive cell, 13.69 Å³ per atom, 6.35 g/cm³", "Neighbours: Ag has 4 O at 2.37 Å and 2 Ag at 3.01 Å [AgO₄, with angles of 94 and 151°]. P has 4 O at 1.56 Å. O has 1 P at 1.56 Å and 3 Ag at 2.37 Å.", "Formation energy: −1.123 eV per atom, from fcc Ag (space group Fm-3m), black P (space group Cmce; measured enthalpies start from red P or else from white P, which lies higher) and O₂ molecules.", "Magnetism: no moments. No lower state came from starting with parallel or opposed spins.", "Band gap (optB86b-vdW): 0.16 eV, indirect, from M to Γ. The least direct gap is 0.28 eV, at Γ."]}, "run_times": {"this_calculation": ["VASP, optB86b-vdW single point, 5 runs (16 atoms): from 23 s (3×3×3 k-mesh, spin-polarised, light settings) to 84 s (54 k-points, spin-polarised, light settings) on 32 vCPUs (AMD EPYC), summing to 3.8 min.", "The learned potential PET-OMat, finite-difference Hessian to precondition DFT's relaxation (16 atoms): 10 s on 4 vCPUs (AMD EPYC).", "VASP, optB86b-vdW relaxation (16 atoms, 54 k-points, 3 steps): 50 s on 32 vCPUs (AMD EPYC).", "VASP, optB86b-vdW single point with band energies (16 atoms, 5×5×5 k-mesh, bands at 42 k-points): 94 s on 32 vCPUs (AMD EPYC).", "Together these used 3.3 vCPU-hours."]}}